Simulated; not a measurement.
{"material": "amorphous SiO₂/largely crystalline HfO₂ with an oxide layer of 50% B and 50% In", "family": "dipole layers between amorphous silica and largely crystalline hafnia", "design": {"dopant": "B", "codopant": "In", "share": 50}, "added_cations_1e14_per_cm2": {"B": 3.63, "In": 3.63}, "method": "Learned potentials made this structure. NEP89 quenched the two films, and PET-MAD relaxed them, and then, with every mass set to 25 u, melted the middle of the stack at 5000 K, held it at 3200 K for 4.5 ps, cooled it to 1400 K in 9 ps and then to 100 K, and relaxed it. r²SCAN at 500 eV (PAW, Γ point, dipole correction) then relaxed it for up to 12 steps, towards 0.12 eV/Å. Atoms tagged 0 stayed where the potentials put them, and those tagged 2 moved as one body. The undoped stacks' and crystalline oxides' values were calculated beforehand in the DFT code, with the same PAW files. A threshold shift is the vacuum step of a blank, which is the same stack with a layer of HfO₂, less this stack's.", "check_against_measurements": "This method missed its check: for six elements, differences between mean shifts were 0.32 V off, where 0.25 was allowed and predicting no change gives 0.44. That supports a large change's direction, and not its size. The other quantities are unchecked. No measured shift was compared for B. No measured shift was compared for In.", "limits": "There is no silicon channel, gate metal or fixed charge, and the layer was put at the interface by hand. The potentials have no explicit long-range electrostatics. PET-MAD's energies favour large dipoles more than r²SCAN's do, so it probably exaggerates differences between layers. The slab's free faces can set its gap. The melt's height is fixed by an assumed volume for each oxide, which the added thickness mostly repeats.", "note": "This is one small glass. Its step scatters from glass to glass by 0.6 to 1.2 V, depending on the layer, so only the mean of many is a prediction. A state's shares are as the DFT code divides it among the atoms, and another division would give other shares.", "zero_of_the_shifts": "The blank only adds HfO₂ to HfO₂, which should shift nothing, yet its vacuum step lies 0.26 ± 0.05 V from that of the stack with no layer, for an unknown cause. So the zero of these shifts is unsure by about that much, and those from the blank were mostly more negative than the measured ones. This layer's mean shift is negative from the blank and positive from the stack with no layer, so the calculation doesn't show which way it moves a threshold.", "threshold_shift_of_all_cells_V": {"mean": -0.071, "standard_error": 0.074, "cells": 126, "mean_from_the_stack_with_no_layer": 0.189}, "r2SCAN": {"vacuum_step_hafnia_less_silica_eV": -1.413, "slab_gap_eV": 3.362, "highest_filled_state_shares": {"O": 0.95, "Si": 0.0, "Hf": 0.05, "B": 0.0, "In": 0.0}, "lowest_empty_state_shares": {"O": 0.53, "Si": 0.01, "Hf": 0.1, "B": 0.02, "In": 0.34}, "threshold_shift_V": 0.017, "largest_force_left_eV_per_angstrom": 0.11, "dopants": {"B": {"effective_coordination_number": 2.93, "oxygen_bond_angstrom": 1.371, "share_of_its_oxygens_on_Si": 0.33, "share_of_its_oxygens_on_Hf": 0.67}, "In": {"effective_coordination_number": 4.96, "oxygen_bond_angstrom": 2.149, "share_of_its_oxygens_on_Si": 0.12, "share_of_its_oxygens_on_Hf": 0.81}}, "Si_O_Si_bridges": 42, "oxygens_on_one_Si": 12, "O_O_bonds": 0}, "structure_from_the_learned_potentials": {"cell_angstrom": [10.5, 10.5, 29.0], "elements": "O O Si O Si O O O O O Si Si O O O O O O O Si O O Si O O O O O Si O O O O Si O Si O Si O O Si O O O Si O O O Si O Si Si Si Si Si O O O O O O O O O Si Si Si Si O Si O Si O O O Hf O O O O O O O Hf Hf O O O O O Hf Hf O O O O O O Hf Hf O O Hf O Hf O O Hf Hf O Hf Hf O O Hf O Hf O O Hf O O O O O O Hf O Hf O O Hf O O O Hf O Hf Hf O O Hf Hf O O B O B O O In O B In B O O In O In O O O O", "tags": "11101100100001111100010011001010101110101001101101000000001100000111111121221212111222211121221111211111122112211222122221212222112211121122211211111111111111111111", "positions_angstrom": [[1.763, 3.664, 12.311], [10.308, 4.677, 9.682], [1.25, 0.714, 9.353], [2.556, 7.418, 8.77], [9.051, 3.301, 16.518], [8.038, 1.674, 13.538], [2.048, 0.667, 7.943], [3.734, 3.728, 6.009], [1.316, 9.657, 9.861], [0.396, 8.59, 7.725], [4.088, 7.032, 8.42], [5.14, 9.681, 6.891], [4.251, 5.845, 7.332], [10.465, 1.831, 12.51], [2.532, 1.297, 13.088], [8.679, 3.871, 12.227], [0.203, 7.296, 9.96], [0.264, 5.828, 12.108], [7.866, 5.01, 7.62], [4.957, 4.532, 6.694], [5.914, 10.472, 8.092], [8.305, 10.402, 9.204], [1.022, 4.642, 8.583], [4.654, 8.32, 7.63], [5.251, 0.026, 11.969], [6.412, 8.898, 10.276], [7.579, 8.41, 7.921], [7.849, 2.363, 8.36], [8.922, 2.28, 12.321], [9.134, 9.117, 5.848], [8.697, 3.949, 17.985], [1.551, 3.405, 7.671], [7.145, 4.166, 10.0], [1.189, 8.236, 9.073], [2.979, 1.369, 17.032], [10.066, 6.002, 10.672], [7.428, 9.346, 12.746], [7.139, 3.821, 8.44], [2.853, 5.966, 11.985], [9.204, 5.132, 5.477], [1.601, 5.209, 12.743], [6.347, 9.361, 5.815], [3.873, 10.435, 6.217], [2.341, 4.952, 9.531], [6.042, 9.11, 11.841], [7.524, 7.031, 5.734], [6.263, 4.889, 12.276], [10.308, 1.405, 9.042], [2.306, 0.413, 6.359], [1.839, 1.624, 10.565], [7.704, 5.474, 6.072], [7.001, 9.549, 8.915], [0.225, 5.644, 5.865], [2.143, 3.384, 6.129], [7.676, 8.526, 6.296], [5.615, 3.677, 7.911], [6.231, 4.824, 5.665], [2.024, 1.841, 5.626], [4.548, 6.436, 9.858], [8.39, 1.721, 10.914], [0.423, 7.21, 5.409], [0.58, 5.734, 7.459], [1.295, 9.807, 5.694], [1.266, 4.502, 5.3], [0.193, 8.676, 6.134], [3.512, 5.379, 10.592], [7.623, 4.801, 11.396], [8.728, 1.425, 9.367], [8.475, 6.136, 11.006], [7.444, 1.205, 14.945], [5.11, 2.888, 12.89], [1.528, 2.085, 12.106], [9.235, 6.904, 21.865], [5.616, 3.69, 15.988], [7.485, 9.656, 23.638], [5.738, 8.368, 23.259], [3.96, 0.205, 20.034], [2.24, 4.384, 21.675], [2.932, 5.174, 17.488], [3.989, 1.974, 23.697], [8.167, 6.648, 17.141], [0.361, 5.662, 17.304], [5.817, 1.3, 15.056], [9.241, 3.125, 23.263], [0.487, 0.54, 22.164], [5.743, 4.376, 21.678], [0.491, 1.974, 23.692], [5.677, 0.309, 17.616], [0.727, 0.242, 16.031], [4.032, 5.441, 19.991], [9.236, 8.368, 23.257], [9.205, 9.749, 19.55], [3.982, 9.658, 23.633], [7.486, 7.216, 23.685], [7.438, 8.92, 18.61], [5.531, 7.977, 16.511], [8.172, 1.918, 16.204], [7.557, 0.404, 20.089], [7.487, 5.785, 22.159], [5.805, 4.582, 19.52], [1.869, 9.763, 18.105], [2.323, 7.209, 18.967], [5.842, 10.032, 19.405], [0.446, 0.4, 19.943], [1.098, 1.325, 18.072], [3.984, 7.218, 23.685], [3.987, 4.413, 23.631], [4.116, 6.925, 17.707], [1.578, 4.472, 16.104], [0.483, 9.659, 23.629], [3.985, 5.787, 22.159], [7.531, 8.441, 16.685], [7.54, 5.594, 19.97], [7.491, 1.972, 23.7], [3.988, 0.54, 22.171], [0.489, 4.415, 23.626], [4.895, 1.991, 17.011], [5.741, 9.626, 21.68], [2.238, 6.906, 21.861], [5.741, 3.122, 23.265], [2.24, 1.654, 21.877], [1.642, 3.059, 18.848], [5.737, 6.9, 21.868], [5.347, 2.876, 18.709], [2.234, 9.63, 21.675], [9.239, 4.379, 21.675], [2.24, 3.126, 23.261], [5.74, 1.651, 21.883], [4.468, 1.068, 13.38], [4.008, 9.802, 14.512], [9.238, 1.655, 21.879], [7.489, 0.537, 22.172], [0.344, 5.548, 20.021], [9.892, 7.914, 19.026], [4.893, 5.692, 15.101], [2.236, 8.37, 23.254], [7.305, 7.814, 14.618], [2.102, 4.899, 19.398], [0.486, 5.789, 22.153], [7.492, 4.412, 23.633], [9.231, 9.63, 21.678], [9.194, 5.775, 18.795], [2.74, 9.09, 19.742], [0.488, 7.219, 23.681], [5.216, 7.91, 12.513], [7.537, 9.019, 14.042], [8.602, 4.35, 15.385], [4.55, 4.368, 15.421], [5.696, 5.669, 17.863], [7.742, 10.041, 15.056], [6.93, 5.36, 16.01], [4.561, 8.372, 19.128], [5.243, 3.943, 12.073], [0.858, 7.687, 17.43], [10.176, 10.104, 16.615], [1.488, 5.372, 14.356], [2.768, 7.835, 16.309], [2.694, 9.958, 16.035], [3.375, 3.695, 15.373], [4.805, 7.793, 14.489], [9.764, 8.825, 16.36], [0.191, 2.939, 16.514], [4.376, 4.088, 11.02], [9.691, 0.269, 17.745]]}, "structure_after_r2SCAN": {"cell_angstrom": [10.5, 10.5, 29.0], "elements": "O O Si O Si O O O O O Si Si O O O O O O O Si O O Si O O O O O Si O O O O Si O Si O Si O O Si O O O Si O O O Si O Si Si Si Si Si O O O O O O O O O Si Si Si Si O Si O Si O O O Hf O O O O O O O Hf Hf O O O O O Hf Hf O O O O O O Hf Hf O O Hf O Hf O O Hf Hf O Hf Hf O O Hf O Hf O O Hf O O O O O O Hf O Hf O O Hf O O O Hf O Hf Hf O O Hf Hf O O B O B O O In O B In B O O In O In O O O O", "tags": "11101100100001111100010011001010101110101001101101000000001100000111111121221212111222211121221111211111122112211222122221212222112211121122211211111111111111111111", "positions_angstrom": [[1.831, 3.678, 12.205], [10.329, 4.672, 9.703], [1.249, 0.702, 9.339], [2.556, 7.418, 8.77], [9.171, 3.254, 16.352], [8.139, 1.67, 13.46], [2.048, 0.667, 7.943], [3.734, 3.728, 6.009], [1.309, 9.655, 9.866], [0.396, 8.59, 7.725], [4.088, 7.032, 8.42], [5.14, 9.681, 6.891], [4.251, 5.845, 7.332], [10.539, 1.87, 12.481], [2.621, 1.334, 13.023], [8.729, 3.912, 12.197], [0.233, 7.293, 9.977], [0.311, 5.828, 12.13], [7.866, 5.01, 7.62], [4.957, 4.532, 6.694], [5.914, 10.472, 8.092], [8.287, 10.406, 9.248], [1.022, 4.642, 8.583], [4.654, 8.32, 7.63], [5.257, -0.006, 11.78], [6.413, 8.8, 10.208], [7.579, 8.41, 7.921], [7.849, 2.363, 8.36], [9.003, 2.326, 12.274], [9.134, 9.117, 5.848], [8.863, 3.935, 17.81], [1.551, 3.405, 7.671], [7.161, 4.185, 9.994], [1.189, 8.236, 9.073], [3.11, 1.408, 16.811], [10.105, 6.003, 10.69], [7.43, 9.37, 12.625], [7.139, 3.821, 8.44], [2.902, 5.991, 11.969], [9.204, 5.132, 5.477], [1.669, 5.194, 12.709], [6.347, 9.361, 5.815], [3.873, 10.435, 6.217], [2.352, 4.955, 9.525], [6.048, 9.074, 11.752], [7.524, 7.031, 5.734], [6.307, 4.937, 12.245], [10.311, 1.384, 9.004], [2.306, 0.413, 6.359], [1.869, 1.625, 10.518], [7.704, 5.474, 6.072], [7.001, 9.549, 8.915], [0.225, 5.644, 5.865], [2.143, 3.384, 6.129], [7.676, 8.526, 6.296], [5.615, 3.677, 7.911], [6.231, 4.824, 5.665], [2.024, 1.841, 5.626], [4.564, 6.451, 9.849], [8.452, 1.775, 10.882], [0.423, 7.21, 5.409], [0.58, 5.734, 7.459], [1.295, 9.807, 5.694], [1.266, 4.502, 5.3], [0.193, 8.676, 6.134], [3.534, 5.389, 10.569], [7.665, 4.834, 11.371], [8.738, 1.425, 9.347], [8.516, 6.166, 10.998], [7.54, 1.161, 14.836], [5.254, 2.868, 12.763], [1.593, 2.099, 12.052], [9.48, 6.958, 21.575], [5.927, 3.704, 15.736], [7.73, 9.711, 23.348], [5.983, 8.422, 22.969], [4.174, 0.227, 19.762], [2.485, 4.438, 21.385], [3.218, 5.194, 17.233], [4.234, 2.028, 23.407], [8.449, 6.604, 16.906], [0.649, 5.591, 17.14], [5.918, 1.264, 14.877], [9.486, 3.18, 22.973], [0.732, 0.594, 21.874], [5.988, 4.43, 21.388], [0.736, 2.028, 23.402], [5.765, 0.358, 17.367], [0.938, 0.241, 15.749], [4.299, 5.518, 19.691], [9.481, 8.423, 22.967], [9.412, 9.764, 19.261], [4.228, 9.712, 23.343], [7.732, 7.271, 23.395], [7.643, 8.947, 18.341], [5.8, 7.934, 16.213], [8.231, 1.898, 16.104], [7.788, 0.45, 19.794], [7.732, 5.839, 21.869], [6.057, 4.605, 19.242], [2.073, 9.752, 17.844], [2.552, 7.217, 18.667], [6.064, 10.082, 19.115], [0.642, 0.476, 19.647], [1.249, 1.356, 17.788], [4.229, 7.273, 23.395], [4.232, 4.468, 23.34], [4.405, 6.915, 17.467], [1.819, 4.3, 16.04], [0.728, 9.714, 23.339], [4.23, 5.841, 21.869], [7.798, 8.386, 16.441], [7.765, 5.661, 19.72], [7.736, 2.026, 23.41], [4.233, 0.594, 21.881], [0.734, 4.469, 23.336], [5.033, 2.074, 16.749], [5.986, 9.681, 21.39], [2.483, 6.961, 21.571], [5.986, 3.176, 22.975], [2.485, 1.708, 21.586], [1.861, 3.176, 18.418], [5.982, 6.955, 21.578], [5.512, 2.921, 18.453], [2.48, 9.684, 21.385], [9.484, 4.433, 21.385], [2.485, 3.18, 22.971], [5.985, 1.705, 21.593], [4.565, 1.058, 13.208], [4.144, 9.804, 14.293], [9.483, 1.709, 21.589], [7.734, 0.592, 21.882], [0.596, 5.605, 19.772], [10.099, 7.926, 18.748], [5.035, 5.653, 14.888], [2.481, 8.425, 22.964], [7.73, 7.74, 14.397], [2.346, 4.973, 19.125], [0.731, 5.843, 21.863], [7.737, 4.467, 23.343], [9.476, 9.684, 21.388], [9.418, 5.764, 18.575], [2.981, 9.105, 19.464], [0.733, 7.273, 23.391], [5.269, 7.862, 12.439], [7.71, 8.974, 13.872], [8.826, 4.296, 15.186], [4.807, 4.327, 15.22], [5.983, 5.685, 17.592], [7.886, 10.01, 14.912], [7.176, 5.418, 15.67], [4.796, 8.4, 18.855], [5.318, 3.966, 12.004], [1.077, 7.642, 17.145], [10.411, 10.066, 16.322], [1.671, 5.259, 14.328], [3.049, 7.824, 16.009], [2.903, 9.997, 15.84], [3.675, 3.554, 15.286], [4.686, 7.729, 14.348], [10.051, 8.772, 16.067], [0.292, 2.829, 16.351], [4.415, 4.112, 10.986], [9.885, 0.215, 17.442]]}, "run_times": ["melt and quench of 2 cells with the learned potential PET-MAD, 64 runs (164 atoms): 2,041 to 6,182 s each on 4 vCPUs (AMD EPYC, Intel Xeon).", "r²SCAN relaxation, 128 runs (164 atoms): 115 to 1,090 s each on 16 vCPUs (AMD EPYC, Intel Xeon).", "HSE06 single point, 4 runs (164 atoms): 442 to 849 s each on 16 vCPUs (AMD EPYC, Intel Xeon)."]}